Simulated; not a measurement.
{"formula": "Nd3Mn4Sn4", "space_group": "Immm", "property": "Mössbauer parameters", "of": {"nucleus": "119Sn"}, "method": {"name": "r²SCAN", "program": "our DFT code", "known_error": "In our tests its isomer shifts missed 27 measured ones by 0.12 mm/s on average, and its splittings were typically a quarter off, and too large for tin(II)."}, "notes": ["The parameters are for atoms at rest. Velocities are for the γ ray of 23.87 keV. The splitting has the sign of eQVzz, for the excited level's tabulated quadrupole moment Q of −132 mb (Stone, IAEA, INDC(NDS)-0833, 2021). A site's number counts its element's sites in the structure's order.", "The hyperfine field rests on the calculated magnetic order, leaves out its orbital and dipolar parts, and isn't given as a value. At Sb in Pd₂MnSb it was 15% too large (Phys. Rev. C 13, OSTI 7362589).", "The isomer shift is against CaSnO₃ or SnO₂, from the density at the nucleus by a straight line that is fitted to the measured shifts of 27 sites. How well it ranks similar crystals hasn't been tested. Any hyperfine field from the 4f moments of Nd is left out.", "Spin–orbit coupling is left out, which can move the gradients at and beside Sn. In our tests it moved some heavy elements' by next to nothing, and Bi's in Bi₂Se₃ by over half.", "The gradients are those of the magnetic state, whose order, uneven filling of the orbitals or slight distortion can give a site a gradient or an asymmetry that the structure's symmetry forbids.", "The remaining notes are on the crystal's structure and ground state.", "Nd is calculated as trivalent, with its 4f electrons held in the core, so their moment and levels are left out. Its PAW file is pslibrary's, regenerated with an added f projector that was set by agreement with VASP.", "The ground state's values with spin–orbit coupling are our DFT code's without it, plus the changes that VASP finds in r²SCAN, since our DFT code can't add it with our PAW files that hold 4f electrons in the core.", "r²SCAN can give a metal moments that are too large, or that the real one lacks, and can choose the wrong order.", "r²SCAN's large moments on Mn made several metals' volumes over 5% too large in our tests."], "values": {"sites": {"Sn1": {"isomer_shift_mm_per_s": 1.8, "quadrupole_splitting_mm_per_s": -1.19, "Vzz_1e21_V_per_m2": 14.4, "asymmetry": 0.0, "Vzz_axis": "along b (towards a neighbouring Sn)", "contact_hyperfine_field_T": null}, "Sn2": {"isomer_shift_mm_per_s": 1.62, "quadrupole_splitting_mm_per_s": -0.54, "Vzz_1e21_V_per_m2": 6.21, "asymmetry": 0.52, "Vzz_axis": "along b", "contact_hyperfine_field_T": null}}, "mean_isomer_shift_mm_per_s": 1.71}, "structure": {"cell": {"a": 4.613, "b": 7.515, "c": 15.085}, "sites": [["Nd", "2a", 0, 0, 0], ["Nd", "4j", 0.5, 0, 0.3744], ["Mn", "8l", 0, 0.3132, 0.3261], ["Sn", "4h", 0, 0.1964, 0.5], ["Sn", "4i", 0, 0, 0.2178]], "relaxed_in": "r²SCAN", "starting_structure": "a calculated one from the Materials Project"}, "ground_state": {"method": "r²SCAN", "program": "our DFT code", "energy_above_hull_meV_per_atom": 0, "magnetic_order_without_4f_moments": "antiferromagnetic"}, "notes_on_the_results": {"notes": ["At Sn1 the calculation gives a contact hyperfine field of zero.", "At Sn2 the calculation gives a contact hyperfine field of size 10.8 T.", "By Löwdin's projections, Sn1's valence shell holds 1.40 s and 3.26 p electrons, of which the p orbital along the axis of Vzz holds 0.94 electrons, and the two across it 1.16 each on average; Sn2's valence shell holds 1.45 s and 3.62 p electrons, of which the p orbital along the axis of Vzz holds 1.21 electrons, and the two across it 1.21 each on average. These counts move charge from anions to cations, so they compare only between sites with like neighbours, and to about 0.03 electron. In our tests such counts followed large changes of a gradient, but not always those of about 10%. In a few test crystals an s electron was worth about +3.6 mm/s of shift, and a p electron −0.4."]}, "run_times": {"this_property": ["Our DFT code, r²SCAN single point with electric field gradients, 2 runs (11 atoms, spin-polarised): 61 s (432 k-points) and 1.9 min (960 k-points) on 16 vCPUs (AMD EPYC).", "Our DFT code, r²SCAN single point (11 atoms, 432 k-points, spin-polarised): 86 s on 16 vCPUs (AMD EPYC).", "Together these used 69 vCPU-minutes."]}}